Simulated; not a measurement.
{"formula": "Be2C", "space_group": "Fm-3m", "property": "the elastic constants, and the bulk, shear and Young's moduli, in a hybrid", "method": {"name": "small strains in a hybrid, starting from the crystal as relaxed in r²SCAN0", "program": "dft", "run_in": "r²SCAN0", "as_run": ["The DFT code strained the relaxed crystal in r²SCAN0. Its stresses are corrected for a coarse k-mesh by runs of r²SCAN."], "in_general": "The crystal is strained slightly along each independent direction, in the hybrid that relaxed it and its own magnetic order. Each cell's atoms are relaxed on a coarse k-mesh, and r²SCAN's change of stress on a fine one corrects for that, except in a magnetic or correlated insulator, or where a strain nearly closes r²SCAN's gap. The moduli are Hill's means at 0 K. The DFT code relaxes the crystal and each strained cell's atoms, and gives the stresses. Our own scripts combine them and fit the constants."}, "notes": ["The DFT code strained the relaxed crystal in r²SCAN0. Its stresses are corrected for a coarse k-mesh by runs of r²SCAN."], "values": {"bulk_modulus_in_GPa": 215, "shear_modulus_in_GPa": 255, "Young's_modulus_in_GPa": 548}, "structure": {"cell": {"a": 4.304}, "sites": [["Be", "8c", 0.25, 0.25, 0.25], ["C", "4a", 0, 0, 0]], "relaxed_in": "r²SCAN0", "starting_structure": "a measured one from the Crystallography Open Database"}, "notes_on_the_results": {"notes": ["Elastic constants in GPa (atoms relaxed under strains of about 1%): C₁₁ = 632, C₁₂ = 6.3, C₄₄ = 222.", "A polycrystal, by Hill's mean: bulk modulus 215 GPa, shear modulus 255 GPa, Young's modulus 548 GPa, Poisson's ratio 0.07.", "Held at the hybrid's lattice and not its own, and with its atoms relaxed, r²SCAN gives a bulk modulus of 215 GPa and a shear modulus of 250 GPa."]}, "run_times": {"this_calculation": ["r²SCAN relaxation in a fixed cell for the elastic constants, 3 runs (3 atoms, 10×10×10 k-mesh): from 2 s (1 step) to 5 s (3 steps) on 4 vCPUs (Intel Xeon), summing to 12 s.", "r²SCAN0 relaxation in a fixed cell for the elastic constants, 2 runs (3 atoms, 6×6×6 k-mesh, 1 step): 5 to 8 s each on 16 vCPUs (Intel Xeon).", "r²SCAN single point for the elastic constants, 4 runs (3 atoms): from 1 s (6×6×6 k-mesh) to 2 s (10×10×10 k-mesh) on 4 vCPUs (Intel Xeon), summing to 6 s.", "Together these used 4.7 vCPU-minutes."]}}